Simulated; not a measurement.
{"formula": "Sr(NO3)2", "space_group": "Pa-3", "property": "relaxed structure and ground state", "method": {"name": "RPBE", "program": "dft", "in_general": "The crystal is relaxed with density functional theory in a plane-wave PAW code, using RPBE, a GGA functional, with spin. DFT starts from a learned potential's guess (PET-MAD or PET-OMat) where that lies near the starting structure, and from the starting structure too where the guess goes far. A few collinear magnetic orders are tried wherever a moment survives, and the relaxation keeps the starting symmetry unless such an order lowers it. All this is at 0 K, for perfectly ordered crystals, without zero-point energy, spin–orbit coupling, a Hubbard U or long-range dispersion forces."}, "structure": {"cell": {"a": 8.173}, "sites": [["Sr", "4a", 0, 0, 0], ["N", "8c", 0.3426, 0.3426, 0.3426], ["O", "24d", 0.0315, 0.7325, 0.7916]], "relaxed_in": "RPBE", "starting_structure": "a measured one from the Crystallography Open Database", "before_relaxation": {"space_group": "Pa-3", "cell": {"a": 7.781}, "sites": [["Sr", "4a", 0, 0, 0], ["N", "8c", 0.3451, 0.3451, 0.3451], ["O", "24d", 0.0246, 0.7262, 0.785]]}}, "values": {"volume_Å3_per_atom": 15.17, "density_g_per_cm3": 2.57, "formation_energy_eV_per_atom": -0.963, "band_gap_eV": 3.77, "least_direct_gap_eV": 3.77, "magnetic_order": "none"}, "measured": ["Measured at an unlisted temperature: a = 7.781 Å (Nowotny and Heger, Acta Crystallographica C, 1983; COD 9011344). The relaxed volume is 15.9% larger. In the measured cell, the relaxed fractional coordinates put every atom within 0.09 Å of its measured place."], "notes_on_the_results": {"notes": ["Relaxed Sr(NO₃)₂: space group Pa-3, 36 atoms in the primitive cell, 15.17 Å³ per atom, 2.57 g/cm³", "Neighbours: Sr has 12 O (6 at 2.78 and 6 at 3.06 Å) [distorted SrO₁₂ cuboctahedron]. N has 3 O at 1.27 Å. O has 1 N at 1.27 Å and 2 Sr at 2.78 and 3.06 Å. The shortest Sr–N distance is 3.34 Å.", "Formation energy: −0.963 eV per atom, from fcc Sr (space group Fm-3m, ferromagnetic in RPBE, unlike the real metal), N₂ molecules and O₂ molecules.", "Magnetism: no moments survive from a start with parallel spins.", "Band gap (RPBE): 3.77 eV, direct, at Γ."]}, "run_times": {"this_calculation": ["The learned potential PET-MAD, first guess at the structure, which DFT may not use (36 atoms): 12 s on 4 vCPUs (Intel Xeon).", "RPBE single point, 2 runs (36 atoms): 8 s (5×5×5 k-mesh) and 11 s (3×3×3 k-mesh, spin-polarised) on 4 vCPUs (AMD EPYC).", "RPBE relaxation (36 atoms, 3×3×3 k-mesh, 14 steps): 52 s on 4 vCPUs (AMD EPYC).", "RPBE single point with band energies (36 atoms, 3×3×3 k-mesh, bands at 31 k-points): 9 s on 16 vCPUs (AMD EPYC).", "RPBE single point with band energies (36 atoms, 3×3×3 k-mesh, bands at 3 k-points): 6 s on 4 vCPUs (AMD EPYC).", "Together these used 8.3 vCPU-minutes."]}}